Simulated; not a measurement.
{"formula": "C6H6LaNO8S", "space_group": "P-1", "property": "Bader charges", "method": {"name": "r²SCAN+rVV10, with Bader's analysis of the density", "program": "our DFT code", "known_error": "In our tests on over 100 crystals, our DFT code's and VASP's mean charges of an element differed by 0.01 e in the median, and by about 0.3 e at most, in perchlorates, where our DFT code's match a calculation with all the electrons."}, "notes": ["Sites are numbered by element in the order of the structure's list, and are given only where an element's atoms differ by 0.05 e or more.", "A Bader charge is not an oxidation state: in a salt it's usually smaller, and in an alloy it also counts how the atoms share the space.", "Our own script averages the atoms' charges, and gives any maximum of the density on a bond between two like atoms of a non-metal or metalloid to those atoms.", "The remaining notes are on the crystal's structure and ground state.", "The gap in r²SCAN+rVV10 is typically 20 to 30% too narrow, by our tests."], "structure": {"cell": {"a": 6.614, "b": 7.316, "c": 10.339, "alpha": 77.37, "beta": 86.44, "gamma": 92}, "sites": [["N", "2i", 0.1981, 0.1272, 0.3551], ["H", "2i", 0.1404, 0.4641, 0.7765], ["H", "2i", 0.1849, 0.8475, 0.3489], ["H", "2i", 0.219, 0.4043, 0.3655], ["H", "2i", 0.3079, 0.611, 0.8008], ["H", "2i", 0.2909, 0.3229, 0.6104], ["H", "2i", 0.2717, 0.7444, 0.5875], ["La", "2i", 0.3281, 0.2336, 0.0147], ["C", "2i", 0.2141, 0.9438, 0.4125], ["C", "2i", 0.2326, 0.2631, 0.4229], ["C", "2i", 0.2707, 0.2148, 0.5549], ["C", "2i", 0.2595, 0.8919, 0.5435], ["C", "2i", 0.2834, 0.0269, 0.6181], ["C", "2i", 0.323, 0.9795, 0.7623], ["O", "2i", 0.0422, 0.7364, 0.0074], ["O", "2i", 0.1083, 0.6357, 0.2393], ["O", "2i", 0.1408, 0.174, 0.2343], ["O", "2i", 0.2818, 0.4802, 0.7963], ["O", "2i", 0.2622, 0.0923, 0.8289], ["O", "2i", 0.3331, 0.8731, 0.0931], ["O", "2i", 0.3384, 0.5601, 0.0672], ["O", "2i", 0.4189, 0.8339, 0.805], ["S", "2i", 0.1981, 0.701, 0.1037]], "relaxed_in": "r²SCAN+rVV10", "starting_structure": "a measured one from the Crystallography Open Database"}, "values": {"mean_charges_e": {"N": -0.71, "H": 0.31, "La": 2.34, "C": 0.44, "O": -1.27, "S": 4.08}, "charges_of_unlike_sites_e": {"H1": 0.63, "H2": 0.19, "H3": 0.19, "H4": 0.63, "H5": 0.13, "H6": 0.1, "C1": 0.41, "C2": 0.4, "C3": 0.01, "C4": 0.01, "C5": 0.0, "C6": 1.78, "O1": -1.42, "O2": -1.42, "O3": -0.68, "O4": -1.26, "O5": -1.27, "O6": -1.43, "O7": -1.43, "O8": -1.29}, "mean_basin_volumes_Å3": {"N": 8.8, "H": 4.3, "La": 17.6, "C": 9.2, "O": 15.4, "S": 3.5}}, "ground_state": {"method": "r²SCAN+rVV10", "program": "our DFT code", "energy_above_hull_meV_per_atom": 206, "magnetic_order": "none"}, "notes_on_the_results": {"notes": ["The basins leave out 4% of the cell, where the density is under 0.001 electrons per bohr³."]}, "run_times": {"this_property": ["Our DFT code, r²SCAN+rVV10 single point with Bader charges (46 atoms, 80 k-points): 38 s on 16 vCPUs (AMD EPYC)."]}}